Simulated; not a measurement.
{"formula": "Ca3MgZn8", "space_group": "R3m", "property": "electric field gradients and quadrupole couplings", "method": {"name": "r²SCAN", "program": "dft", "known_error": "In our tests on 74 crystals, 83 quadrupole couplings of various elements lay typically 10% from the measured ones, and within 25% four times in five, though small ones can be far off."}, "notes": ["The gradients are for atoms at rest. Vzz is the tensor's principal value of largest size. A coupling is the size of eQVzz/h, for the isotope's tabulated quadrupole moment Q (Stone, IAEA, INDC(NDS)-0833, 2021). A site's number counts its element's sites in the structure's order."], "caution": "Some of these results are doubtful; see the notes after them.", "structure": {"cell": {"a": 5.421, "c": 26.524}, "sites": [["Ca", "3a", 0, 0, 0], ["Ca", "3a", 0, 0, 0.1253], ["Ca", "3a", 0, 0, 0.5031], ["Mg", "3a", 0, 0, 0.6282], ["Zn", "3a", 0, 0, 0.3135], ["Zn", "3a", 0, 0, 0.8144], ["Zn", "9b", 0.166, 0.834, 0.8977], ["Zn", "9b", 0.1672, 0.8328, 0.3958]], "relaxed_in": "r²SCAN", "starting_structure": "a calculated one from the Alexandria database"}, "values": {"sites": {"Ca1": {"Vzz_1e21_V_per_m2": null}, "Ca2": {"Vzz_1e21_V_per_m2": -0.15, "asymmetry": 0.0, "isotope": "43Ca", "quadrupole_coupling_size_MHz": 0.15, "highest_NQR_line_MHz": 0.032}, "Ca3": {"Vzz_1e21_V_per_m2": null}, "Mg": {"Vzz_1e21_V_per_m2": -0.12, "asymmetry": 0.0, "isotope": "25Mg", "quadrupole_coupling_size_MHz": 0.573, "highest_NQR_line_MHz": 0.172}, "Zn1": {"Vzz_1e21_V_per_m2": -1.22, "asymmetry": 0.0, "Vzz_axis": "along c", "isotope": "67Zn", "quadrupole_coupling_size_MHz": 3.6, "highest_NQR_line_MHz": 1.08}, "Zn2": {"Vzz_1e21_V_per_m2": 1.34, "asymmetry": 0.0, "Vzz_axis": "along c", "isotope": "67Zn", "quadrupole_coupling_size_MHz": 3.94, "highest_NQR_line_MHz": 1.18}, "Zn3": {"Vzz_1e21_V_per_m2": 1.43, "asymmetry": 0.47, "Vzz_axis": "at right angles to c", "isotope": "67Zn", "quadrupole_coupling_size_MHz": 4.21, "highest_NQR_line_MHz": 1.22}, "Zn4": {"Vzz_1e21_V_per_m2": -1.6, "asymmetry": 0.31, "Vzz_axis": "at right angles to c", "isotope": "67Zn", "quadrupole_coupling_size_MHz": 4.72, "highest_NQR_line_MHz": 1.39}}}, "ground_state": {"method": "r²SCAN", "program": "dft", "energy_above_hull_meV_per_atom": 40, "magnetic_order": "none"}, "notes_on_the_results": {"notes": ["In 10²¹ V/m², Vzz comes out as −0.04 (asymmetry 0.00) at Ca1 and +0.11 (asymmetry 0.00) at Ca3. That isn't given as a value, since it changes much with the k-points.", "At Zn1, a coarser mesh of k-points changes the gradient by 12%.", "At Zn3, a coarser mesh of k-points changes the gradient by 13%.", "At Zn4, a coarser mesh of k-points changes the gradient by 7%.", "At Ca2 and Mg, a coarser mesh of k-points may change the gradient by up to a quarter, or by 0.04 × 10²¹ V/m² where it is small."]}, "run_times": {"this_property": ["r²SCAN single point with electric field gradients (12 atoms, 864 k-points): 17 s on 16 vCPUs (AMD EPYC).", "r²SCAN single point with electric field gradients (12 atoms, 500 k-points): 37 s on 4 vCPUs (AMD EPYC).", "Together these used 7.0 vCPU-minutes."]}}